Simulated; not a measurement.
{"formula": "MoCrP", "space_group": "P-62m", "property": "altermagnetism and spin splitting", "method": {"name": "r²SCAN", "program": "dft", "known_error": "Its classing of a given order agreed with a second analysis for all 137 antiferromagnets in our tests, so it is as sure as the calculated order and structure."}, "notes": ["The remaining notes are on the crystal's structure and ground state.", "r²SCAN puts the magnetic metals Cr, Fe and Co too low in energy beside many of their compounds, so one that has been made can seem unstable, most of all where that element is among its competing phases.", "A non-collinear magnetic order, of which none was calculated, may be lower.", "r²SCAN can give a metal moments that are too large, or that the real one lacks, and can choose the wrong order."], "caution": "The crystal's structure or ground state is in some doubt; see the notes after the results.", "structure": {"cell": {"a": 6.153, "c": 3.564}, "sites": [["Mo", "3f", 0.4088, 0, 0], ["Cr", "3g", 0.7534, 0, 0.5], ["P", "1a", 0, 0, 0], ["P", "2d", "1/3", "2/3", 0.5]], "relaxed_in": "r²SCAN", "starting_structure": "a calculated one from the Alexandria database"}, "values": {"is_altermagnet": false, "largest_spin_moment_within_a_sphere_μB": 2.1}, "ground_state": {"method": "r²SCAN", "program": "dft", "energy_above_hull_meV_per_atom": 85, "magnetic_order": "antiferromagnetic", "kind_of_order_is_decided_in_this_method": false}, "notes_on_the_results": {"notes": ["In the calculated order, spins are opposed in 2/3 of the Cr–Cr pairs at 2.63 Å and in none at 3.56 Å. The real crystal's pattern can be another.", "It isn't an altermagnet, since a translation takes one spin's atoms to the other's, which makes the two spins' bands the same at every k-point. None of the orders that were searched is one.", "The remaining notes are on the crystal's structure and ground state.", "The magnetic order is undecided, since the lowest states are too close to rank with confidence.", "In its magnetic order, a distortion shifts atoms by up to 0.06 Å, which is averaged out in the structure that is given."]}}